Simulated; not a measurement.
{"formula": "Ta4CrSi3", "space_group": "I4/mcm", "property": "altermagnetism and spin splitting", "method": {"name": "r²SCAN", "program": "dft", "known_error": "Its classing of a given order agreed with a second analysis for all 137 antiferromagnets in our tests, so it is as sure as the calculated order and structure."}, "notes": ["The values leave out spin–orbit coupling.", "The remaining notes are on the crystal's structure and ground state.", "r²SCAN puts the magnetic metals Cr, Fe and Co too low in energy beside many of their compounds, so one that has been made can seem unstable, most of all where that element is among its competing phases.", "r²SCAN can give a metal moments that are too large, or that the real one lacks, and can choose the wrong order."], "structure": {"cell": {"a": 9.91, "c": 4.92}, "sites": [["Ta", "16k", 0.08, 0.2183, 0], ["Cr", "4b", 0, 0.5, 0.25], ["Si", "4a", 0, 0, 0.25], ["Si", "8h", 0.1576, 0.6576, 0]], "relaxed_in": "r²SCAN", "starting_structure": "a guess, made by putting other elements into a known structure and scaling its cell"}, "values": {"is_altermagnet": false, "largest_spin_moment_within_a_sphere_μB": 2.35}, "ground_state": {"method": "r²SCAN", "program": "dft", "energy_above_hull_meV_per_atom": 22, "magnetic_order": "antiferromagnetic"}, "notes_on_the_results": {"notes": ["In the calculated order, spins are opposed in all of the Cr–Cr pairs at 2.46 Å. The real crystal's pattern can be another.", "It isn't an altermagnet, since a translation takes one spin's atoms to the other's, which makes the two spins' bands the same at every k-point. None of the orders that were searched is one."]}}